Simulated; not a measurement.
{"formula": "W2Mn2Fe2GaAl", "space_group": "P-4m2", "property": "orbital make-up of the electronic states", "method": {"name": "r²SCAN, with Löwdin's projections of the states", "program": "our DFT code", "known_error": "In our tests on 61 crystals, our DFT code and VASP agreed within 0.05 eV on a centre and 1 point on a share nine times in ten, but another choice of orbitals often changes a share by 10 to 60% of itself, and typically moves a centre by 0.1 eV, or by 0.3 for an early metal's d and 0.7 for a metal's p."}, "notes": ["Our DFT code projects the states on free atoms' orbitals, made orthogonal by Löwdin's method, and our own script averages over energy, so counts and shares are approximate.", "A shell's centre is the mean energy of the middle 80% of its filled states, over all its element's atoms, and its marks are the means around their 10% and 90% points. Its count includes its share of the bonds, so a formally empty shell has one too.", "Energies are from the Fermi level, and states are counted down to −12 eV, or −17 for W 5d, Ga 4s, Ga 4p and Al 3p. A shell may have gaps between its marks, so its centre is a mean and needn't be a level. Weight in a distant band can pull a mark far out, and the centre too.", "Densities of states are of both spins, and are converged to about 5%, except beside narrow peaks and in dips. Those at the Fermi level are averaged over about 0.1 eV, so beside a steep edge they take in its tail.", "The rest of the states lies in shells that aren't named, such as most elements' outer s, or in no orbital, as between the atoms. Most metals' empty p shells aren't projected on, so their neighbours' counts and shares take in part of that weight.", "These states are calculated without spin–orbit coupling, which would split W 5d.", "The remaining notes are on the crystal's structure and ground state.", "r²SCAN puts the magnetic metals Cr, Fe and Co too low in energy beside many of their compounds, so one that has been made can seem unstable, most of all where that element is among its competing phases.", "r²SCAN can give a metal moments that are too large, or that the real one lacks, and can choose the wrong order."], "structure": {"cell": {"a": 4.222, "c": 5.941}, "sites": [["W", "1a", 0, 0, 0], ["W", "1c", 0.5, 0.5, 0.5], ["Mn", "2g", 0, 0.5, 0.25], ["Fe", "2g", 0, 0.5, 0.7495], ["Ga", "1b", 0.5, 0.5, 0], ["Al", "1d", 0, 0, 0.5]], "relaxed_in": "r²SCAN", "starting_structure": "a calculated one from the Open Quantum Materials Database"}, "values": {"filled_shells": {"W 5d": {"electrons_per_atom": 5.1, "centre_eV": -2.83, "lower_mark_eV": -5.3, "upper_mark_eV": -0.8}, "Mn 3d": {"electrons_per_atom": 5.9, "centre_eV": -2.11, "lower_mark_eV": -4.2, "upper_mark_eV": -0.6}, "Fe 3d": {"electrons_per_atom": 6.8, "centre_eV": -2.59, "lower_mark_eV": -4.4, "upper_mark_eV": -0.8}, "Ga 4s": {"electrons_per_atom": 1.2, "centre_eV": -7.97, "lower_mark_eV": -9.5, "upper_mark_eV": -4.1}, "Ga 4p": {"electrons_per_atom": 2.7, "centre_eV": -3.88, "lower_mark_eV": -6.4, "upper_mark_eV": -1.4}, "Al 3p": {"electrons_per_atom": 2.6, "centre_eV": -3.74, "lower_mark_eV": -6.3, "upper_mark_eV": -1.3}}, "states_at_the_fermi_level_per_eV_per_atom": 0.29, "mean_states_per_eV_per_atom_in_ranges_from_the_fermi_level": {"−1.5 to 0 eV": 0.97, "−0.3 to 0 eV": 0.38, "0 to 0.3 eV": 0.34, "0 to 1.5 eV": 0.58}, "shares_at_the_fermi_level_percent": {"Mn 3d": 34, "Fe 3d": 32, "W 5d": 18, "Al 3p": 5, "Ga 4p": 4, "the rest": 7}, "states_at_the_fermi_level_per_eV_per_atom_of_its_element": {"W 5d": 0.21, "Mn 3d": 0.4, "Fe 3d": 0.37, "Ga 4s": 0.008, "Ga 4p": 0.088, "Al 3p": 0.11}}, "ground_state": {"method": "r²SCAN", "program": "our DFT code", "energy_above_hull_meV_per_atom": 129, "magnetic_order": "antiferromagnetic"}, "notes_on_the_results": {"notes": ["Within 1.5 eV of the Fermi level the density of states, per eV and atom and averaged over about 0.1 eV, is highest (1.48) at −1.00 eV. Within 1.5 eV of the Fermi level it is lowest (0.28) at +0.05 eV."]}, "run_times": {"this_property": ["Our DFT code, r²SCAN single point with density of states (8 atoms, 486 k-points, 2,816-point k-mesh for the density of states, spin-polarised): 94 s on 16 vCPUs (AMD EPYC)."]}}